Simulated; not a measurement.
{"formula": "Pd6PtCu", "space_group": "P4/mmm", "property": "orbital make-up of the electronic states", "method": {"name": "r²SCAN, with Löwdin's projections of the states", "program": "our DFT code", "known_error": "In our tests on 61 crystals, our DFT code and VASP agreed within 0.05 eV on a centre and 1 point on a share nine times in ten, but another choice of orbitals often changes a share by 10 to 60% of itself, and typically moves a centre by 0.1 eV, or by 0.3 for an early metal's d and 0.7 for a metal's p."}, "notes": ["Our DFT code projects the states on free atoms' orbitals, made orthogonal by Löwdin's method, and our own script averages over energy, so counts and shares are approximate.", "A shell's centre is the mean energy of the middle 80% of its filled states, over all its element's atoms, and its marks are the means around their 10% and 90% points. Its count includes its share of the bonds, so a formally empty shell has one too.", "Energies are from the Fermi level, and states are counted down to −12 eV. A shell may have gaps between its marks, so its centre is a mean and needn't be a level. Weight in a distant band can pull a mark far out, and the centre too.", "Densities of states are of both spins, and are converged to about 5%, except beside narrow peaks and in dips. Those at the Fermi level are averaged over about 0.1 eV, so beside a steep edge they take in its tail.", "The rest of the states lies in shells that aren't named, such as most elements' outer s, or in no orbital, as between the atoms. Most metals' empty p shells aren't projected on, so their neighbours' counts and shares take in part of that weight.", "These states are calculated without spin–orbit coupling, which would split Pt 5d.", "The remaining notes are on the crystal's structure and ground state.", "The magnetic orders were compared without spin–orbit coupling, which is strong on Pt, and can change which is lowest."], "caution": "The crystal's structure or ground state is in some doubt; see the notes after the results.", "values": {"filled_shells": {"Pd 4d": {"electrons_per_atom": 9.3, "centre_eV": -2.67, "lower_mark_eV": -4.8, "upper_mark_eV": -0.6}, "Pt 5d": {"electrons_per_atom": 9.0, "centre_eV": -2.98, "lower_mark_eV": -5.1, "upper_mark_eV": -0.5}, "Cu 3d": {"electrons_per_atom": 9.8, "centre_eV": -1.98, "lower_mark_eV": -3.6, "upper_mark_eV": -0.7}}, "states_at_the_fermi_level_per_eV_per_atom": 1.22, "mean_states_per_eV_per_atom_in_ranges_from_the_fermi_level": {"−1.5 to 0 eV": 1.77, "−0.3 to 0 eV": 1.43, "0 to 0.3 eV": 1.0, "0 to 1.5 eV": 0.44}, "shares_at_the_fermi_level_percent": {"Pd 4d": 75, "Pt 5d": 17, "Cu 3d": 3, "the rest": 5}, "states_at_the_fermi_level_per_eV_per_atom_of_its_element": {"Pd 4d": 1.21, "Pt 5d": 1.63, "Cu 3d": 0.29}}, "structure": {"cell": {"a": 3.878, "c": 7.763}, "sites": [["Pd", "1a", 0, 0, 0], ["Pd", "1b", 0, 0, 0.5], ["Pd", "4i", 0, 0.5, 0.2563], ["Pt", "1c", 0.5, 0.5, 0], ["Cu", "1d", 0.5, 0.5, 0.5]], "relaxed_in": "r²SCAN", "starting_structure": "a calculated one from the Alexandria database"}, "ground_state": {"method": "r²SCAN", "program": "our DFT code", "energy_above_hull_meV_per_atom": 17, "magnetic_order": "ferromagnetic"}, "notes_on_the_results": {"notes": ["Within 1.5 eV of the Fermi level the density of states, per eV and atom and averaged over about 0.1 eV, is highest (2.05) at the lower end of that range. Within 1.5 eV of the Fermi level it is lowest (0.24) at +0.90 eV.", "The remaining notes are on the crystal's structure and ground state.", "The crystal lies 17 meV per atom above another structure of this formula, one from OQMD in space group Fm-3m.", "DFT often gives a metal weak moments that the real one lacks, so this one's may not be real.", "Spin–orbit coupling takes the ground state's largest spin moment from 0.35 to 0.24 μB."]}, "run_times": {"this_property": ["Our DFT code, r²SCAN single point with density of states (8 atoms, 405 k-points, 2,601-point k-mesh for the density of states, spin-polarised): 37 s on 16 vCPUs (Intel Xeon)."]}}